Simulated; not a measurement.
{"formula": "CaTe2O5", "space_group": "P2_1/c", "property": "large polarons", "method": {"name": "r²SCAN, by Fröhlich's model and Feynman's solution of it, from the band masses, the Born charges and the vibrations at Γ", "program": "dft", "known_error": "In our tests on six simple semiconductors and halides, the electrons' coupling lay within 20% of the value that follows from measurements in five (listed by Devreese, arXiv:cond-mat/0004497) and was half of it in CuCl (whose measured phonon we took from memory), and holes, edges of d or f bands and compounds of Pb, Bi or Po weren't tested."}, "notes": ["Spin–orbit coupling is left out. Where an edge is made of the levels of Te, other than s levels, it can change that carrier's mass severalfold, and the other values change with the mass.", "Masses are in electron masses, at the polar phonons' energy from each band edge, and α is the Fröhlich coupling. The model leaves out short-range forces, which can trap a carrier whatever its α.", "Here k is in the reciprocal vectors of the cell that is given.", "The remaining notes are on the crystal's structure and ground state.", "The gap in r²SCAN is typically 20 to 30% too narrow, by our tests."], "caution": "Some of these results are doubtful; see the notes after them.", "structure": {"cell": {"a": 9.469, "b": 5.735, "c": 11.093, "beta": 114.76}, "sites": [["Ca", "4e", 0.0221, 0.2012, 0.1396], ["Te", "4e", 0.2612, 0.6809, 0.2215], ["Te", "4e", 0.3492, 0.143, 0.4901], ["O", "4e", 0.1171, 0.6428, 0.5866], ["O", "4e", 0.1391, 0.511, 0.2855], ["O", "4e", 0.2043, 0.522, 0.8453], ["O", "4e", 0.2253, 0.0883, 0.5977], ["O", "4e", 0.4779, 0.6066, 0.0909]], "relaxed_in": "r²SCAN", "starting_structure": "a measured one from the Crystallography Open Database"}, "values": {"electron_frohlich_coupling": 3.56, "electron_polaron_binding_meV": 178, "electron_polaron_mass_m_e": 2.2, "hole_frohlich_coupling": 6.65, "hole_polaron_binding_meV": null, "hole_polaron_mass_m_e": null, "mean_longitudinal_polar_phonon_meV": 47}, "ground_state": {"method": "r²SCAN", "program": "dft", "energy_above_hull_meV_per_atom": 0, "magnetic_order": "none"}, "notes_on_the_results": {"notes": ["ε∞ is 3.55 and ε₀ is 12.6, and 1/ε∞ − 1/ε₀, as a mean over directions, is 0.199. The longitudinal polar modes that screen most lie between 17 and 94 meV. One mean stands for them only roughly.", "Electrons, at Γ: the conductivity mass is 0.92, and α uses ⟨√m⟩² = 0.98. Summed over the polar modes, α is 3.56, and with a mean phonon of 48 meV the length √(ħ/2mω) is 9.0 Å. The polaron is bound by 178 meV, and its mass is 2.2. By direction and band, the masses run from about 0.63 to 2.1 or more, so one mass stands for them only roughly.", "Holes, at a point near k = (0.5, 0.24, 0): the conductivity mass is 3.3, and α uses ⟨√m⟩² = 3.4. Summed over the polar modes, α is 6.65, and with a mean phonon of 47 meV the length √(ħ/2mω) is 4.9 Å. The polaron is bound by 358 meV, and its mass is 41. The polaron's binding and mass count as no value, since so strongly coupled a carrier may well trap itself and hop, which a large polaron's model doesn't describe."]}, "run_times": {"this_property": ["r²SCAN DFPT Γ-point phonons, permittivity and Born charges with their ground state (32 atoms, 16 k-points, further k-points of its own for the field's response): 2.4 min on 16 vCPUs (Intel Xeon).", "r²SCAN single point with band energies, 2 runs (32 atoms, 16 k-points): 43 s (bands at 105 k-points) and 68 s (bands at 393 k-points) on 16 vCPUs (AMD EPYC).", "r²SCAN single point with band energies (32 atoms, 16 k-points, bands at 1 k-point): 19 s on 4 vCPUs (AMD EPYC).", "Together these used 68 vCPU-minutes."]}}